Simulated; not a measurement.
{"material": "amorphous Hf₅₈Al₄₂ oxynitride with 7% N", "nominal_atomic_percent": {"Al": 15.39, "Hf": 21.25, "N": 4.44, "O": 58.93}, "how_its_cells_were_made": "The learned potential PET-MAD-S 1.6 cooled 6 melts of about 101 atoms (starting temperature 3700 to 4400 K) at 81 to 97 K/ps, with its pressure corrected to DFT's, to 45% of their starting temperature, and then to 300 K in a few ps. VASP, in r²SCAN+rVV10 without spin, then relaxed each glass's atoms and volume at 0 K. Springs kept the hot anions from pairing. So fast a quench leaves more disorder than a real glass has, and the composition may really crystallise or unmix.", "cells": 6, "density": {"method": "The volume that VASP's r²SCAN+rVV10 gave after the learned potential's quench.", "known_error": "It was 4% from the measured density (root mean square) in 45 oxide glasses and dense films.", "g_per_cm3": 7.42}, "thermal_conductivity": {"method": "Calculated by the harmonic theory of Allen and Feldman, in r²SCAN+rVV10 without spin, by our plane-wave PAW DFT code. That relaxed each cell's atoms again at its volume, to 0.003 eV/Å, and found its force constants by perturbation theory, at 500 eV and Γ. They were interpolated to 4×4×4 wavevectors, with the long-ranged forces of the Born charges. A mode's diffusivity sums its couplings to the others by the heat flux, and we gave that sum's delta function a Gaussian's standard deviation of 1.2 to 1.3 meV, which is four spacings of the lower half of the modes. The modes have Bose–Einstein statistics, and the structure is frozen at every temperature. Anharmonicity, the long free paths of sound waves, any electrons' heat and a film's interfaces are left out.", "known_error": "It usually reads low, and it failed its check on films. For about 55 bulk oxide glasses at room temperature, it gave a median 0.8 of the measured value, and 0.65 to 1.1 for eight in ten. About a quarter of those were measured as diffusivities, which we multiplied by our own heat capacities. For 19 oxide and nitride films the median was 0.8 too, but that range was 0.5 to 1.6, and it predicted the changes between one laboratory's films no better than assuming none. In–Zn and In–Ga–Zn oxides read 0.45 to 0.75, and no oxide of Hf or Zr could be checked. Other temperatures are nearly unchecked, and the cold values can be much lower still, as Si₃N₄'s was at 100 K.", "numerical_tests": "In tests on three to fourteen oxide cells each, other k-points, a higher cutoff or HSE06 moved the value at 300 K by under 2%. Twice the atoms moved Al₂O₃'s by 2%, and SiO₂'s by −1 ± 8%. VASP's force constants, with our own sum, agreed within 3% in two cells.", "cautions": ["Some of these results are doubtful; see the notes after them."], "at_300_k_w_per_m_k": 0.848, "its_standard_error_over_the_cells": 0.02, "by_cell_at_300_k_w_per_m_k": {"1": 0.869, "2": 0.89, "3": 0.786, "4": 0.828, "5": 0.923, "6": 0.792}, "thermal_diffusivity_at_300_k_mm2_per_s": 0.335, "by_temperature_w_per_m_k": {"100 K": 0.37, "150 K": 0.535, "200 K": 0.67, "250 K": 0.772, "300 K": 0.848, "400 K": 0.946, "500 K": 1.0, "600 K": 1.04}, "notes_on_the_results": {"cautions": ["In cell 6, some interpolated modes away from Γ are imaginary, and are left out."]}}, "minimum_thermal_conductivity": {"method": "Cahill and Pohl's formula, for comparison, with the speeds of sound from Voigt's averages of VASP's r²SCAN+rVV10 elastic constants. For those a learned potential proposed how the ions follow a strain.", "known_error": "For about 75 oxides and nitrides, the value at 300 K was a median 1.0 times the measured one, and 0.7 to 1.6 for eight in ten. Such cells' Young's moduli average about a fifth under the measured ones, so the speeds are probably a tenth low.", "longitudinal_and_transverse_speeds_km_per_s": [5.37, 2.83], "at_300_k_w_per_m_k": 1.0, "at_high_temperature_w_per_m_k": 1.2}, "thermodynamics": {"method": "Our harmonic sums over the same r²SCAN+rVV10 modes of our DFT code, at constant volume.", "known_error": "They weren't checked against measurements. They leave out anharmonicity, expansion, the glass transition and the configurational entropy.", "heat_capacity_j_per_g_k": {"100 K": 0.127, "150 K": 0.198, "200 K": 0.258, "250 K": 0.305, "300 K": 0.341, "400 K": 0.388, "500 K": 0.416, "600 K": 0.433}, "vibrational_entropy_at_300_k_j_per_k_and_mole_of_atoms": 17.5, "zero_point_energy_mev_per_atom": 76.6}, "vibrations": {"method": "Our sums over the same harmonic r²SCAN+rVV10 modes and Allen–Feldman diffusivities of our DFT code, with the cells pooled. A participation ratio is 1 where all atoms share a mode's energy equally.", "known_error": "They weren't checked against measurements. In four cells of various glasses, VASP's wavenumbers agreed within about 5 cm⁻¹ (root mean square). So small a cell describes the lowest band poorly, and overstates a localised mode's participation ratio.", "columns": ["per cent of the modes", "their mean diffusivity in mm²/s", "per cent of the conductivity at 300 K", "their mean participation ratio at Γ", "per cent of the infrared intensity at Γ, by the Born charges of every cell"], "by_wavenumber_per_cm": {"0 to 100": [7.3, 0.581, 17.6, 0.19, 0.7], "100 to 200": [15.9, 0.338, 21.6, 0.25, 3.9], "200 to 300": [13.5, 0.307, 15.4, 0.38, 12.1], "300 to 400": [14.0, 0.315, 14.7, 0.38, 16.2], "400 to 500": [13.3, 0.307, 11.8, 0.37, 21.7], "500 to 600": [12.5, 0.294, 9.0, 0.33, 19.8], "600 to 700": [9.6, 0.282, 5.4, 0.31, 12.5], "700 to 800": [8.0, 0.261, 3.3, 0.25, 7.5], "800 to 900": [4.7, 0.184, 1.1, 0.13, 4.2], "900 to 1000": [1.0, 0.091, 0.1, 0.04, 1.4], "1000 to 1100": [0.1, 0.028, 0.0, 0.02, 0.2]}}, "dielectric_response": {"method": "Perturbation theory in r²SCAN+rVV10 by our DFT code, on a shifted 2×2×2 mesh, with the ions' part from the harmonic modes at Γ. One soft mode can dominate that part in a cell, so these are medians over every cell.", "known_error": "These weren't themselves checked against measurements. In 356 oxide cells both constants were a median 2% above those of a method in VASP, whose static constant erred by about 25% against measured oxides. That one was 1.6 to 1.8 times too high for five of nine films with much La or Zr, and only 0.4 to 0.6 of the four highest measured constants, those of Nb₂O₅, SrTa₂O₆, LaLuO₃ and a bismuth borate.", "electronic_dielectric_constant": 4.02, "static_dielectric_constant": 16.6, "mean_born_charges_e": {"Al": 2.93, "Hf": 4.77, "N": -2.8, "O": -2.28}}, "run_times": ["r²SCAN+rVV10 relaxation, perturbation theory with a field and Allen–Feldman sums in our DFT code, 6 runs (101 atoms): 556 to 730 s each on 16 vCPUs (AMD EPYC)."]}